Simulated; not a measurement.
{"material": "amorphous Al₂Hf₂O₇ on Si", "family": "amorphous insulators on silicon, germanium and other cubic channels", "design": {"channel": "Si", "host": "Al", "guest": "Hf", "share": 0.5, "nitrogen": 0}, "what": "band alignment of amorphous Al₂Hf₂O₇ and Si(001), as the mean of 10 stacks", "method": "A stack is periodic, with two abrupt interfaces on Si(001), and has no native oxide, interlayer, hydrogen or fixed charge. The insulator has just enough extra anions to take the electrons of the faces' cut bonds. The insulator was melted and quenched between the faces by the learned potential PET-MAD, with every mass set to 25 u, under restraints that keep the channel whole, its back bonds free of anions, the anions apart and the film unpolarised. Then r²SCAN relaxed it for up to about eight steps at one k-point, with the channel's inner planes held, and lined up the two sides by the potentials at their atoms. The insulator's edges are medians over 6 cells of the glass alone, which PET-MAD quenched and r²SCAN relaxed. They are from PBE0 with 1/ε∞ of exact exchange, in one snapshot of PET-MAD's zero-point and 300 K vibrations. The channel's edges are HSE06's at r²SCAN's lattice, with the valence edge raised as spin–orbit coupling raises r²SCAN's. The code is our DFT code, but for the channel's lattice and spin–orbit shift and the glass's ε∞, which are VASP's. The optical permittivity is from r²SCAN in VASP.", "check_against_measurements": {"summary": "This method failed its check, against internal photoemission from one group on 12 channels and photoemission from seven groups on silicon. Between channels, a change in the insulator's conduction edge over the channel's valence edge was 0.68 eV off (root mean square), where 0.5 was allowed and predicting no change gives 0.70. A change of insulator was 0.69 eV off for electrons, against 0.64, and 0.87 for holes, against 0.92. Without silica, both were about twice as far off as predicting no change. Against internal photoemission, the conduction edges of insulators other than silica lay 0.5 eV too low on silicon, on average, and 0.5 eV too high on germanium. Barriers for holes were 0.7 eV too high on average, and Al₂O₃'s and HfO₂'s on silicon 0.9 to 2.3 eV too high. Nine of the alloy channels weren't compared, SiGe among them. The channel's gap, which the barrier for electrons subtracts, is unchecked, as are the density, the permittivity and the bonds.", "properties": {}}, "caveats": ["The potential feels no long-range field, and it sets where the ions near the interface end up, and so the interface's dipole. Melting eight pairs again in r²SCAN moved their mean barriers by up to 0.7 eV, and the standard errors leave that out.", "A stack has a gap if r²SCAN gives it over 0.3 eV at its one k-point. The others are averaged in, and the mean is unsound if they are the majority.", "By our own rule, a cell is partly crystallised if its cations' strongest Bragg peak is over half a perfect crystal's. Glassy ones have 0.15 to 0.4 of it, and some lie between.", "The hybrid's gaps of these glasses can miss those of real films by about 2 eV either way. Silica's is 9.9 eV against a measured 8.9 (Afanas'ev and Stesmans, 2000)."], "against_photoemission": "In this design's mean, the insulator's conduction edge over the channel's valence edge is 0.53 eV below one group's measured value, and the barrier for holes is 1.50 eV above one group's measured value.", "percent_of_stacks_with_a_gap": 100.0, "channel_gap_ev": 1.117, "values": {"electron_barrier_ev": 1.531, "hole_barrier_ev": null, "insulator_gap_ev": 6.642, "density_g_cm3": 6.537, "optical_permittivity": 3.517}, "standard_errors_of_sampling": {"electron_barrier_ev": 0.113, "hole_barrier_ev": 0.117, "insulator_gap_ev": 0.091, "density_g_cm3": 0.043, "optical_permittivity": 0.029}, "standard_deviation_between_stacks_ev": 0.331, "with_the_glass_edges_from": {"r2scan": {"electron_barrier_ev": 0.877, "hole_barrier_ev": 2.747}, "hse06": {"electron_barrier_ev": 1.185, "hole_barrier_ev": null}, "dielectric_dependent_pbe0_at_rest": {"electron_barrier_ev": 1.635, "hole_barrier_ev": null}}, "partly_crystallised_but_counted_with_the_rest": {"stacks": "0 of 10", "cells_of_the_glass": "0 of 6"}, "definitions": "The barrier for holes is the channel's valence edge less the insulator's, and that for electrons is the insulator's conduction edge less the channel's. By our own rule, the glass's valence edge passes over one filled level for every 20 anions, which in oxides usually puts it 0.2 to 0.7 eV under the highest, and with nitrogen can put it further. Its conduction edge passes over up to as many empty levels that are spread over fewer than ten atoms.", "notes_on_the_results": {"why_null": "The main method's barriers for holes are left null, as their mean misses the measurements on this pair by over 1 eV. So are any other method's that miss by as much, and any estimate that is made from them."}, "run_times": ["r²SCAN and HSE06 on the channel's crystal in our DFT code (8 atoms): 26 s on 16 vCPUs (Intel Xeon).", "melt, quench and vibrations of the glass with PET-MAD, 6 runs (110 atoms): 1,183 to 3,055 s each on 4 vCPUs (AMD EPYC, Intel Xeon).", "r²SCAN relaxation of the glass in our DFT code, 6 runs (110 atoms): 103 to 421 s each on 16 vCPUs (AMD EPYC, Intel Xeon).", "levels of the glass in our DFT code, once with HSE06 and twice with dielectric-dependent PBE0, 6 runs (110 atoms): 289 to 497 s each on 16 vCPUs (AMD EPYC).", "melt and quench of the insulator on the channel with PET-MAD, 10 runs (225 atoms): 495 to 1,260 s each on 16 vCPUs (AMD EPYC, Intel Xeon).", "r²SCAN relaxation of the stack in our DFT code, 10 runs (225 atoms): 121 to 373 s each on 16 vCPUs (AMD EPYC, Intel Xeon)."]}